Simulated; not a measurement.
{"formula": "LaRu2", "space_group": "Fd-3m", "property": "relaxed structure and ground state", "method": {"name": "optB88-vdW", "program": "VASP 6.6.1", "in_general": "The crystal is relaxed with density functional theory in VASP, a plane-wave PAW code, using optB88-vdW, a nonlocal van der Waals functional, with spin. DFT starts from a learned potential's guess (PET-MAD or PET-OMat) where that lies near the starting structure, and from the starting structure too where the guess goes far. A few collinear magnetic orders are tried wherever a moment survives, and the relaxation keeps the starting symmetry unless such an order lowers it. All this is at 0 K, for perfectly ordered crystals, without zero-point energy, spin–orbit coupling or a Hubbard U. VASP gives the energies, forces and stresses, and our own optimiser moves the atoms and the cell, with the stress corrected for the finite cutoff."}, "values": {"volume_Å3_per_atom": 19.1, "density_g_per_cm3": 9.89, "formation_energy_eV_per_atom": -0.15, "band_gap_eV": 0.0, "magnetic_order": "none"}, "structure": {"origin_choice": 2, "cell": {"a": 7.71}, "sites": [["La", "8a", 0.125, 0.125, 0.125], ["Ru", "16d", 0.5, 0.5, 0.5]], "relaxed_in": "optB88-vdW", "starting_structure": "a measured one from the Crystallography Open Database", "before_relaxation": {"space_group": "Fd-3m", "origin_choice": 2, "cell": {"a": 7.71}, "sites": [["La", "8a", 0.125, 0.125, 0.125], ["Ru", "16d", 0.5, 0.5, 0.5]]}}, "measured": ["Measured at an unlisted temperature: a = 7.710 Å (Dewees et al., Journal of the Less-Common Metals 86, L9, 1982; COD 1523459). The relaxed volume is the same."], "notes_on_the_results": {"notes": ["Relaxed LaRu₂: space group Fd-3m, 6 atoms in the primitive cell, 19.10 Å³ per atom, 9.89 g/cm³", "Neighbours: La has 12 Ru at 3.20 Å and 4 La at 3.34 Å. Ru has 6 Ru at 2.73 Å and 6 La at 3.20 Å [icosahedron].", "Formation energy: −0.150 eV per atom, from double hcp La (space group P6_3/mmc) and hcp Ru (space group P6_3/mmc).", "Magnetism: no moments. No lower state came from starting with parallel or opposed spins.", "Band gap (optB88-vdW): none, so it is a metal. The density of states at the Fermi level, averaged over about 0.1 eV, is 1.30 per eV per atom."]}, "run_times": {"this_calculation": ["VASP, optB88-vdW single point, 9 runs (6 atoms): from 37 s (6×6×6 k-mesh, light settings) to 1.8 min (6×6×6 k-mesh, spin-polarised, light settings) on 16 vCPUs, summing to 11 min.", "The learned potential PET-OMat, finite-difference Hessian to precondition DFT's relaxation (6 atoms): 7 s on 4 vCPUs (AMD EPYC).", "VASP, optB88-vdW relaxation (6 atoms, 6×6×6 k-mesh, 3 steps): 2.7 min on 16 vCPUs (Intel Xeon).", "VASP, optB88-vdW single point with band energies (6 atoms, 7×7×7 k-mesh, bands at 45 k-points): 59 s on 16 vCPUs (AMD EPYC).", "Together these used 3.9 vCPU-hours."]}}